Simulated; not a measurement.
{"formula": "MgSnAsP", "space_group": "I2_12_12_1", "property": "point defect", "of": {"defect": "Al on Mg's site"}, "method": {"name": "r²SCAN+rVV10 supercell at one k-point, searched from several starting structures in PBEsol, corrected for its size, and set against HSE06's band edges", "program": "VASP 6.6.1, with our DFT code for the band edges and the permittivity, and pydefect 0.10.1 for the correction", "known_error": "Twenty donors' levels were 0.15 eV from measured ones on average, but the seven deeper than 0.1 eV were 0.4 off and the worst 1.4; formation energies were 0.5 eV off for Schottky and Frenkel pairs, nearly all in halides, and a like calculation of neutral oxygen vacancies was 0.8 eV off."}, "notes": ["Charges from +1 to −1 were calculated, in a supercell of 48 atoms whose images lie 11.1 Å apart. There, at one mean-value k-point, away from Γ, VASP relaxed nine defect structures with PBEsol, and then, with r²SCAN+rVV10, the best at each charge that the defect held. A relaxation stops, often at its first step in the second functional, once it is predicted to gain under 4 meV more in the first or 8 meV in the second, and that gain is counted. One that runs out of steps may have up to 50 meV left. The size correction (after Kumagai and Oba) uses a static permittivity of 10.9 to 11.8 by axis.", "Only the nearest neighbours are listed, so longer bonds may be left out.", "The remaining notes are on the crystal's structure and ground state.", "The gap in r²SCAN+rVV10 is typically 20 to 30% too narrow, by our tests."], "structure": {"cell": {"a": 5.934, "b": 6.011, "c": 11.674}, "sites": [["Mg", "4c", 0, 0.25, 0.1169], ["Sn", "4c", 0, 0.25, 0.6235], ["As", "4a", 0.7562, 0, 0.25], ["P", "4b", 0.25, 0.9916, 0]], "relaxed_in": "r²SCAN+rVV10", "starting_structure": "a calculated one from the Open Quantum Materials Database"}, "values": {"host_band_gap_eV": 1.71, "stable_charges": [1, 0], "transition_levels": [{"charges": "+1/0", "above_valence_band_eV": 1.7, "below_conduction_band_eV": 0.02, "kind": "shallow donor"}], "formation_energy_with_fermi_level_at_valence_band_top_eV": {"+1": -0.53, "0": 1.17, "-1": 3.25}, "formation_energy_with_fermi_level_in_mid_gap_eV": 0.32, "growth_for_these_energies": {"favours_the_defect": "most", "chemical_potentials_from_elements_at_0_K_eV": {"Al": -1.27, "Mg": -1.23}, "in_equilibrium_with": ["solid Sn₄As₃ from the Materials Project", "solid MgP₄ from the Materials Project", "solid MgSnAs₂ from the Materials Project", "solid AlP from the Materials Project"]}}, "ground_state": {"method": "r²SCAN+rVV10", "program": "our DFT code", "energy_above_hull_meV_per_atom": 3, "magnetic_order": "none"}, "notes_on_the_results": {"notes": ["Aligned by the mean electrostatic potential, HSE06's valence-band top lies 0.22 eV below r²SCAN+rVV10's, and its conduction-band bottom 0.11 eV above r²SCAN+rVV10's, whose gap is 1.38 eV with the supercell's settings. These values leave out spin–orbit coupling, which narrows the ground state's gap by 0.04 eV. Unless it is said below, a deep level stays put while those edges move, so its depth changes by that edge's shift.", "The level (+1/0) is shallow: no deeper state of its electron was found by a search that began in PBEsol, and a hydrogen-like model with a calculated band mass of 0.15 free-electron masses binds it by roughly 0.016 eV. No negative state was found to be stable in the gap (though the crossing (+1/−1) lies only 0.18 eV inside the conduction band).", "At a charge of +1, it has 2 P at 2.42 Å and 2 As at 2.49 Å, where Mg had 2 P at 2.54 Å and 2 As at 2.60 Å.", "At a charge of −1 it or the atoms near it can rearrange, but the best such structure that was found misses being stable by 0.38 eV where it comes nearest: it has 2 P at 2.30 to 2.35 Å and 2 As at 2.50 Å, where Mg had 2 P at 2.54 Å and 2 As at 2.60 Å.", "These energies put the crystal 3 meV per atom above its competing phases of other formulas, which is within the functional's error, so it is taken as level with them, which narrows the chemical potentials' range or fixes them.", "At a charge of −1 the extra electrons spread widely from each of the search's usual starting structures that settled in PBEsol, whose conduction band lies too low. So four distorted starting structures were relaxed again at a k-point where that band lies 0.09 eV higher. The lowest structure that kept those electrons localised was relaxed in r²SCAN+rVV10 at the usual k-point, and kept them there too.", "With the Fermi level less than 0.53 eV above the valence-band top its energy is below zero, so it would form until it had pushed the Fermi level back."]}, "run_times": {"this_property": ["Our DFT code, r²SCAN single point, 2 runs (8 atoms): 4 s (48 k-points) and 14 s (200 k-points) on 4 vCPUs.", "Our DFT code, r²SCAN single point with band energies, 3 runs (8 atoms): from 5 s (5×5×5 k-mesh, bands at 4 k-points) to 22 s (48 k-points, bands at 76 k-points) on 4 vCPUs, summing to 41 s.", "Our DFT code, HSE06 single point with band energies (8 atoms, 75 k-points, bands at 3 k-points): 69 s on 16 vCPUs (AMD EPYC).", "Our DFT code, r²SCAN DFPT Γ-point phonons, permittivity and Born charges with their ground state (8 atoms, 135 k-points, 540-point k-mesh for the density and further k-points of its own for the field's response): 82 s on 16 vCPUs (AMD EPYC).", "pydefect, finite-size charge corrections, 14 runs: 2 to 4 s each on 4 vCPUs (AMD EPYC), summing to 37 s.", "Its runs, timed or not, include those on the perfect crystal, and any on an element, but not those behind its hull of competing phases."]}}